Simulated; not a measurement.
{"formula": "Ti6IrCu", "space_group": "I4/mmm", "property": "optical response and colour of a metal", "method": {"name": "r²SCAN", "program": "dft", "known_error": "In our tests on 21 metals, its reflectance near 633 nm missed the measured one by 4 percentage points in the median, but by 19 to 28 in copper, TiN and AuAl₂, and in an earlier test by 38 in VN."}, "notes": ["The spectrum is that of independent particles, without local fields or spin–orbit coupling. The free electrons' damping isn't calculated, but taken as 0.1 eV. The transitions between bands are smeared by 0.1 eV, and their lifetimes, which would smooth peaks and dips, are left out.", "A reflectance is a flat surface's at normal incidence, and the colour is that of its mirror reflection in daylight. They and ε are means over polarisations. The film is free-standing and has that mean ε, and the sunlight is AM1.5G. The sphere is far smaller than the wavelength, and a value for a range is a mean over photon energy.", "The lowest plasmon is taken as the first energy at which ε₁ rises through zero with an ε₂ under 2, or under 5 if that zero is sharp. The strongest peak of energy loss can lie far higher. Over 8 eV ε₁ often grazes zero, so the plasmon can be many eV wide, and another zero could have counted. Its energy hasn't been tested against measurement."], "structure": {"cell": {"a": 4.283, "c": 13.735}, "sites": [["Ti", "4e", 0, 0, 0.2497], ["Ti", "8g", 0, 0.5, 0.1154], ["Ir", "2a", 0, 0, 0], ["Cu", "2b", 0, 0, 0.5]], "relaxed_in": "r²SCAN", "starting_structure": "a calculated one from the Alexandria database"}, "values": {"unscreened_plasma_energy_of_free_electrons_eV": 2.99, "least_unscreened_plasma_energy_over_polarisations_eV": 2.63, "polarisation_of_plasmon_and_onset": "across c", "lowest_plasmon_eV": 16.79, "interband_onset_eV": null, "reflectance_percent": {"450 nm": 52, "550 nm": 55, "633 nm": 60, "650 nm": 60}, "permittivity_at_633_nm": {"ε1": -4.1, "ε2": 24}, "interband_ε2": {"0.5 eV": 89, "0.75 eV": 65, "1 eV": 50, "1.25 eV": 41, "1.5 eV": 32, "2 eV": 23, "3 eV": 16, "5 eV": 8.6}, "plasmonic_quality_−ε1/ε2_at_633_nm": 0.17, "colour_CIELAB": {"L*": 79, "a*": 2, "b*": 4, "C*": 4}, "sunlight_absorbed_by_an_opaque_piece_percent": 39, "daylight_through_a_10_nm_film_percent": 22, "width_of_hyperbolic_range_eV": 0.0, "absorption_of_a_small_sphere_in_water_um2_per_um3": {"400 to 700 nm": 14, "700 to 1350 nm": 4.1}, "mean_interband_ε2_from_800_to_2500_nm": 52}, "ground_state": {"method": "r²SCAN", "program": "dft", "energy_above_hull_meV_per_atom": 44, "magnetic_order": "none"}, "notes_on_the_results": {"notes": ["The free electrons' plasma energy is 2.99 eV (3.2 across c and 2.6 along c). The plasmon is given for light polarised across c, where the crystal conducts best. That polarisation's ε₁ first rises through zero at 0.50 eV, but with an ε₂ of 93 that is too damped to count as a plasmon. The lowest zero that is sharp, or has little loss, is the plasmon at 16.79 eV.", "Up to 8 eV, the mean ε₂ of the transitions between bands has a local peak of 17 at 4.0 eV. For light polarised across c, the ε₂ of the transitions between bands is already over 1 at 0.3 eV, the lowest energy that is looked at, so no onset is given. A clear window, in which it stays under 1 just above the plasmon, is looked for only where the plasmon lies under 5 eV.", "At 633 nm, depending on the polarisation, it reflects 61% across c and 58% along c, a contrast of 3 points.", "The absorption of a small sphere of it in water has no strong, clear peak between 0.5 and 5 eV, but rises to 58 μm² per μm³ by 5 eV. The sphere's plasmon needs ε₁ near −3.5 and a small ε₂.", "From 2.84 eV to 3.44 eV, ε₁ is negative for one polarisation and positive for another, and that is the widest of several such stretches. But to count as hyperbolic it has to be larger in size than ε₂ in both, and no such range is 0.05 eV wide. Within that stretch it comes nearest at 3.23 eV, where ε is −2.5 + 13i across c and 2.6 + 14i along c."]}, "run_times": {"this_property": ["r²SCAN single point with independent-particle optics (8 atoms, 512 k-points, 129 bands, k·p interpolation between the k-points): 98 s on 4 vCPUs (AMD EPYC)."]}}